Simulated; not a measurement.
{"formula": "Ca5AgSn4", "space_group": "P4/mmm", "property": "optical response and colour of a metal", "method": {"name": "r²SCAN", "program": "dft", "known_error": "In our tests on 21 metals, its reflectance near 633 nm missed the measured one by 4 percentage points in the median, but by 19 to 28 in copper, TiN and AuAl₂, and in an earlier test by 38 in VN."}, "notes": ["The spectrum is that of independent particles, without local fields or spin–orbit coupling. The free electrons' damping isn't calculated, but taken as 0.1 eV. The transitions between bands are smeared by 0.1 eV, and their lifetimes, which would smooth peaks and dips, are left out.", "A reflectance is a flat surface's at normal incidence, and the colour is that of its mirror reflection in daylight. They and ε are means over polarisations. The film is free-standing and has that mean ε, and the sunlight is AM1.5G. The sphere is far smaller than the wavelength, and a value for a range is a mean over photon energy. The dip is the lowest clear local minimum from 390 to 750 nm, and its place is only rough.", "The lowest plasmon is taken as the first energy at which ε₁ rises through zero with an ε₂ under 2, or under 5 if that zero is sharp. The strongest peak of energy loss can lie far higher. Over 8 eV ε₁ often grazes zero, so the plasmon can be many eV wide, and another zero could have counted. Its energy hasn't been tested against measurement."], "structure": {"cell": {"a": 3.557, "c": 21.55}, "sites": [["Ca", "1a", 0, 0, 0], ["Ca", "2g", 0, 0, 0.2075], ["Ca", "2g", 0, 0, 0.4103], ["Ag", "1d", 0.5, 0.5, 0.5], ["Sn", "2h", 0.5, 0.5, 0.1039], ["Sn", "2h", 0.5, 0.5, 0.3112]], "relaxed_in": "r²SCAN", "starting_structure": "a calculated one from the Alexandria database"}, "values": {"unscreened_plasma_energy_of_free_electrons_eV": 5.4, "least_unscreened_plasma_energy_over_polarisations_eV": 1.9, "polarisation_of_plasmon_and_onset": "across c", "lowest_plasmon_eV": 11.77, "interband_onset_eV": null, "reflectance_percent": {"450 nm": 39, "550 nm": 60, "633 nm": 69, "650 nm": 71}, "permittivity_at_633_nm": {"ε1": -8.2, "ε2": 9.0}, "dip_in_reflectance": {"wavelength_nm": 460, "reflectance_percent": 39}, "interband_ε2": {"0.5 eV": 43, "0.75 eV": 30, "1 eV": 24, "1.25 eV": 22, "1.5 eV": 14, "2 eV": 8.3, "3 eV": 8.5, "5 eV": 5.8}, "plasmonic_quality_−ε1/ε2_at_633_nm": 0.9, "colour_CIELAB": {"L*": 82, "a*": 2, "b*": 20, "C*": 20}, "sunlight_absorbed_by_an_opaque_piece_percent": 34, "daylight_through_a_10_nm_film_percent": 45, "width_of_hyperbolic_range_eV": 0.01, "absorption_of_a_small_sphere_in_water_um2_per_um3": {"400 to 700 nm": 29, "700 to 1350 nm": 3.5}, "mean_interband_ε2_from_800_to_2500_nm": 25}, "ground_state": {"method": "r²SCAN", "program": "dft", "energy_above_hull_meV_per_atom": 90, "magnetic_order": "none"}, "notes_on_the_results": {"notes": ["The free electrons' plasma energy is 5.40 eV (6.5 across c and 1.9 along c). The plasmon is given for light polarised across c, where the crystal conducts best. That polarisation's ε₁ first rises through zero at 2.71 eV, but with an ε₂ of 6.7 that is too damped to count as a plasmon. The lowest zero that is sharp, or has little loss, is the plasmon at 11.77 eV.", "Up to 8 eV, the mean ε₂ of the transitions between bands has a local peak of 8.6 at 3.1 eV. For light polarised across c, the ε₂ of the transitions between bands is already over 1 at 0.3 eV, the lowest energy that is looked at, so no onset is given. A clear window, in which it stays under 1 just above the plasmon, is looked for only where the plasmon lies under 5 eV.", "At 633 nm, by axis, ε is −11 + 5.8i across c and −3.3 + 16i along c. Depending on the polarisation, it reflects 77% across c and 54% along c, a contrast of 23 points.", "Between 0.5 and 5 eV, a small sphere of it in water absorbs with its most prominent peak at 2.46 eV, where its cross-section for each volume is 44 μm² per μm³ and ε is −3.3 + 4.7i for the polarisation that absorbs most. By 5 eV that cross-section has risen further, to 89. The sphere's plasmon needs ε₁ near −3.5 and a small ε₂.", "From 0.33 eV to 1.66 eV, ε₁ is negative for one polarisation and positive for another, and that is the widest of several such stretches. But to count as hyperbolic it has to be larger in size than ε₂ in both, and no such range is 0.05 eV wide. Within that stretch it comes nearest at 0.88 eV, where ε is −59 + 36i across c and 21 + 20i along c."]}, "run_times": {"this_property": ["r²SCAN single point with independent-particle optics (10 atoms, 242 k-points, 166 bands, k·p interpolation between the k-points): 2.2 min on 4 vCPUs (AMD EPYC)."]}}